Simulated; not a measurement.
{"material": "amorphous Sn₃₈In₃₂Si₃₀ oxide", "nominal_atomic_percent": {"In": 11.27, "O": 64.79, "Si": 10.56, "Sn": 13.38}, "how_its_cells_were_made": "The learned potential PET-MAD-S 1.6 cooled 6 melts of about 100 atoms (starting temperature 3400 to 4100 K) at 76 to 91 K/ps, with its pressure corrected to DFT's, to 45% of their starting temperature, and then to 300 K in a few ps. VASP, in r²SCAN+rVV10 without spin, then relaxed each glass's atoms and volume at 0 K. Springs kept the hot anions from pairing. So fast a quench leaves more disorder than a real glass has, and the composition may really crystallise or unmix.", "cell": "Number 4 of 6. One cell's values scatter about the glass's.", "atoms_in_the_cell": {"In": 12, "O": 66, "Si": 10, "Sn": 14}, "structure": {"method": "A learned potential's quench, last relaxed in r²SCAN+rVV10 by our DFT code.", "cubic_cell_side_angstrom": 10.989, "positions_angstrom": {"In": [[8.82, 9.24, 4.34], [8.65, 0.31, 1.56], [4.34, 3.52, 4.61], [3.05, 10.28, 0.39], [5.63, 6.79, 5.34], [10.62, 10.0, 10.26], [6.68, 1.33, 4.01], [1.11, 7.33, 0.76], [9.27, 2.48, 8.19], [5.44, 1.35, 8.8], [10.08, 5.78, 9.59], [1.8, 5.67, 7.22]], "O": [[2.54, 5.75, 1.98], [9.27, 0.62, 7.07], [10.52, 9.83, 5.68], [10.6, 9.46, 8.1], [3.96, 3.68, 0.64], [9.84, 10.15, 2.85], [2.56, 7.29, 8.29], [10.16, 3.72, 9.67], [1.64, 10.32, 9.83], [0.12, 2.31, 4.46], [8.63, 1.88, 3.4], [4.66, 8.71, 9.33], [2.84, 4.4, 8.75], [8.14, 4.21, 7.89], [10.86, 6.5, 2.34], [7.39, 5.64, 4.47], [1.13, 3.7, 6.6], [5.03, 5.84, 9.9], [5.91, 10.8, 7.38], [10.23, 1.02, 9.37], [7.41, 1.72, 9.3], [9.62, 7.31, 4.79], [4.81, 0.5, 4.69], [3.94, 0.58, 9.9], [5.23, 2.66, 2.86], [9.83, 4.32, 3.41], [2.8, 9.79, 4.91], [6.35, 8.5, 0.53], [8.04, 6.64, 9.52], [0.86, 9.38, 1.11], [9.04, 3.18, 5.7], [3.26, 9.99, 7.55], [6.82, 10.84, 2.45], [7.21, 4.12, 10.57], [1.12, 5.62, 10.51], [0.89, 3.43, 1.19], [10.69, 0.57, 0.98], [4.6, 5.47, 3.95], [4.85, 7.13, 2.03], [3.77, 4.5, 6.42], [0.86, 8.79, 3.51], [10.74, 6.25, 7.64], [8.66, 9.76, 0.02], [4.06, 9.87, 2.28], [4.58, 8.06, 6.75], [5.93, 1.93, 0.43], [10.29, 7.67, 10.58], [5.4, 3.52, 8.42], [3.04, 7.4, 3.99], [8.62, 2.19, 0.61], [8.32, 8.46, 6.8], [6.2, 2.91, 5.42], [1.77, 4.4, 4.22], [7.79, 8.14, 2.87], [2.72, 2.13, 4.74], [0.98, 0.72, 7.12], [3.61, 2.0, 7.62], [5.64, 8.71, 4.52], [1.64, 2.23, 9.98], [6.32, 5.74, 6.97], [3.49, 1.27, 1.6], [7.55, 10.69, 5.11], [1.35, 0.31, 2.97], [8.37, 6.1, 1.28], [2.97, 8.13, 0.32], [1.3, 7.6, 5.87]], "Si": [[7.3, 2.57, 10.75], [1.94, 8.41, 4.61], [10.71, 10.73, 7.04], [1.4, 3.07, 5.15], [4.64, 2.4, 1.35], [9.61, 2.86, 4.21], [3.65, 8.44, 8.1], [3.7, 6.39, 2.93], [0.44, 10.06, 2.53], [3.9, 3.63, 7.78]], "Sn": [[8.86, 6.29, 3.18], [10.74, 2.21, 10.91], [6.66, 5.19, 9.0], [3.21, 0.4, 3.47], [4.58, 9.92, 5.92], [7.45, 4.35, 6.02], [4.74, 7.45, 10.88], [10.36, 7.91, 6.62], [7.76, 10.3, 7.02], [0.75, 4.79, 2.62], [8.28, 7.79, 0.23], [2.31, 0.74, 8.63], [2.29, 4.02, 10.65], [5.92, 9.01, 2.51]]}}, "density": {"method": "The volume that VASP's r²SCAN+rVV10 gave after the learned potential's quench.", "known_error": "It was 4% from the measured density (root mean square) in 45 oxide glasses and dense films.", "g_per_cm3": 5.48}, "thermal_conductivity": {"method": "Calculated by the harmonic theory of Allen and Feldman, in r²SCAN+rVV10 without spin, by our plane-wave PAW DFT code. That relaxed the cell's atoms again at its volume, to 0.003 eV/Å, and found its force constants by perturbation theory, at 500 eV and Γ. They were interpolated to 4×4×4 wavevectors, with the long-ranged forces of the Born charges. A mode's diffusivity sums its couplings to the others by the heat flux, and we gave that sum's delta function a Gaussian's standard deviation of 1.1 meV, which is four spacings of the lower half of the modes. The modes have Bose–Einstein statistics, and the structure is frozen at every temperature. Anharmonicity, the long free paths of sound waves, any electrons' heat and a film's interfaces are left out.", "known_error": "It usually reads low, and it failed its check on films. For about 55 bulk oxide glasses at room temperature, it gave a median 0.8 of the measured value, and 0.65 to 1.1 for eight in ten. About a quarter of those were measured as diffusivities, which we multiplied by our own heat capacities. For 19 oxide and nitride films the median was 0.8 too, but that range was 0.5 to 1.6, and it predicted the changes between one laboratory's films no better than assuming none. In–Zn and In–Ga–Zn oxides read 0.45 to 0.75, and no oxide of Hf or Zr could be checked. Other temperatures are nearly unchecked, and the cold values can be much lower still, as Si₃N₄'s was at 100 K.", "at_300_k_w_per_m_k": 0.637, "along_x_y_and_z_at_300_k_w_per_m_k": [0.672, 0.627, 0.612], "by_temperature_w_per_m_k": {"100 K": 0.365, "150 K": 0.475, "200 K": 0.549, "250 K": 0.6, "300 K": 0.637, "400 K": 0.684, "500 K": 0.71, "600 K": 0.726}}, "dielectric_response": {"method": "Perturbation theory in r²SCAN+rVV10 by our DFT code, on a shifted 2×2×2 mesh, with the ions' part from the harmonic modes at Γ. One soft mode can dominate that part in a cell.", "known_error": "These weren't themselves checked against measurements. In 356 oxide cells both constants were a median 2% above those of a method in VASP, whose static constant erred by about 25% against measured oxides. That one was 1.6 to 1.8 times too high for five of nine films with much La or Zr, and only 0.4 to 0.6 of the four highest measured constants, those of Nb₂O₅, SrTa₂O₆, LaLuO₃ and a bismuth borate.", "electronic_dielectric_constant": 3.65, "static_dielectric_constant": 11.2, "mean_born_charges_e": {"In": 3.32, "O": -1.94, "Si": 3.35, "Sn": 3.92}}, "run_times": ["r²SCAN+rVV10 relaxation, perturbation theory with a field and Allen–Feldman sums in our DFT code (102 atoms): 701 s on 16 vCPUs (AMD EPYC)."]}